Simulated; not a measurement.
{"formula": "Sc2AsSe", "space_group": "P4/mmm", "property": "optical response and colour of a metal", "method": {"name": "r²SCAN", "program": "dft", "known_error": "In our tests on 21 metals, its reflectance near 633 nm missed the measured one by 4 percentage points in the median, but by 19 to 28 in copper, TiN and AuAl₂, and in an earlier test by 38 in VN."}, "notes": ["The spectrum is that of independent particles, without local fields or spin–orbit coupling. The free electrons' damping isn't calculated, but taken as 0.1 eV. The transitions between bands are smeared by 0.1 eV, and their lifetimes, which would smooth peaks and dips, are left out.", "A reflectance is a flat surface's at normal incidence, and the colour is that of its mirror reflection in daylight. They and ε are means over polarisations. The film is free-standing and has that mean ε, and the sunlight is AM1.5G. The sphere is far smaller than the wavelength, and a value for a range is a mean over photon energy.", "The lowest plasmon is taken as the first energy at which ε₁ rises through zero with an ε₂ under 2, or under 5 if that zero is sharp. The strongest peak of energy loss can lie far higher. Over 8 eV ε₁ often grazes zero, so the plasmon can be many eV wide, and another zero could have counted. Its energy hasn't been tested against measurement."], "structure": {"cell": {"a": 3.863, "c": 5.461}, "sites": [["Sc", "1a", 0, 0, 0], ["Sc", "1d", 0.5, 0.5, 0.5], ["As", "1b", 0, 0, 0.5], ["Se", "1c", 0.5, 0.5, 0]], "relaxed_in": "r²SCAN", "starting_structure": "a calculated one from the Alexandria database"}, "values": {"unscreened_plasma_energy_of_free_electrons_eV": 4.67, "polarisation_of_plasmon_and_onset": "none, as they are those of the mean ε", "lowest_plasmon_eV": 18.15, "interband_onset_eV": null, "reflectance_percent": {"450 nm": 31, "550 nm": 30, "633 nm": 27, "650 nm": 27}, "permittivity_at_633_nm": {"ε1": 5.3, "ε2": 6.0}, "interband_ε2": {"0.5 eV": 4.6, "0.75 eV": 3.6, "1 eV": 3.0, "1.25 eV": 3.8, "1.5 eV": 4.2, "2 eV": 5.9, "3 eV": 8.4, "5 eV": 9.3}, "colour_CIELAB": {"L*": 61, "a*": -1, "b*": -2, "C*": 3}, "sunlight_absorbed_by_an_opaque_piece_percent": 58, "daylight_through_a_10_nm_film_percent": 51, "width_of_hyperbolic_range_eV": 0.0, "absorption_of_a_small_sphere_in_water_um2_per_um3": {"400 to 700 nm": 13, "700 to 1350 nm": 17}, "mean_interband_ε2_from_800_to_2500_nm": 3.7}, "ground_state": {"method": "r²SCAN", "program": "dft", "energy_above_hull_meV_per_atom": 18, "magnetic_order": "none"}, "notes_on_the_results": {"notes": ["The free electrons' plasma energy is 4.67 eV (4.6 across c and 4.7 along c). The mean ε₁ first rises through zero at 1.42 eV, but with an ε₂ of 4.8 that is too damped to count as a plasmon. With such a loss a zero counts only if its width is under a fifth of its energy, and this one's width is 0.64 eV. The lowest zero that is sharp, or has little loss, is the plasmon at 18.15 eV. By axis, the lowest plasmons are: none under 8 eV (a zero at 1.40 eV is too damped) across c and 5.76 eV (a zero at 1.43 eV is too damped) along c.", "Up to 8 eV, the mean ε₂ of the transitions between bands has a local peak of 9.6 at 4.9 eV. It is already over 1 at 0.3 eV, the lowest energy that is looked at, so no onset is given. A clear window, in which it stays under 1 just above the plasmon, is looked for only where the plasmon lies under 5 eV.", "Between 0.5 and 5 eV, a small sphere of it in water absorbs with its most prominent peak at 1.29 eV, where its cross-section for each volume is 29 μm² per μm³ and ε is −3.4 + 3.3i for the polarisation that absorbs most. By 5 eV that cross-section has risen further, to 45. The sphere's plasmon needs ε₁ near −3.5 and a small ε₂.", "From 5.21 eV to 5.63 eV, ε₁ is negative for one polarisation and positive for another, and that is the widest of several such stretches. But to count as hyperbolic it has to be larger in size than ε₂ in both, and no such range is 0.05 eV wide. Within that stretch it comes nearest at 5.26 eV, where ε is 0.91 + 8.6i across c and −1.1 + 10i along c.", "The remaining notes are on the crystal's structure and ground state.", "The crystal lies 18 meV per atom above another structure of this formula, one from Alexandria in space group P6_3/mmc."]}, "run_times": {"this_property": ["r²SCAN single point with independent-particle optics (4 atoms, 720 k-points, 180-point k-mesh for the optics, 63 bands, k·p interpolation between the k-points): 17 s on 4 vCPUs (AMD EPYC)."]}}